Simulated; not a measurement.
{"formula": "BaIrSi2", "space_group": "R-3m", "property": "orbital make-up of the electronic states", "method": {"name": "r²SCAN, with Löwdin's projections of the states", "program": "our DFT code", "known_error": "In our tests on 61 crystals, our DFT code and VASP agreed within 0.05 eV on a centre and 1 point on a share nine times in ten, but another choice of orbitals often changes a share by 10 to 60% of itself, and typically moves a centre by 0.1 eV, or by 0.3 for an early metal's d and 0.7 for a metal's p."}, "notes": ["Our DFT code projects the states on free atoms' orbitals, made orthogonal by Löwdin's method, and our own script averages over energy, so counts and shares are approximate.", "A shell's centre is the mean energy of the middle 80% of its filled states, over all its element's atoms, and its marks are the means around their 10% and 90% points. Its count includes its share of the bonds, so a formally empty shell has one too.", "Energies are from the Fermi level, and states are counted down to −12 eV, or −17 for Ba 5p and Si 3p. A shell may have gaps between its marks, so its centre is a mean and needn't be a level. Weight in a distant band can pull a mark far out, and the centre too.", "Densities of states are of both spins, and are converged to about 5%, except beside narrow peaks and in dips. Those at the Fermi level are averaged over about 0.1 eV, so beside a steep edge they take in its tail.", "The rest of the states lies in shells that aren't named, such as most elements' outer s, or in no orbital, as between the atoms. Most metals' empty p shells aren't projected on, so their neighbours' counts and shares take in part of that weight.", "The empty d shell of Ba is projected on for the shares, and not for the counts.", "The d shell of Ba is wide enough to take in part of the neighbours' states, so its weight at the Fermi level can be too high.", "These states are calculated without spin–orbit coupling, which would split Ba 5p and Ir 5d."], "values": {"filled_shells": {"Ba 5p": {"electrons_per_atom": 5.9, "centre_eV": -13.46, "lower_mark_eV": -13.8, "upper_mark_eV": -12.4}, "Ir 5d": {"electrons_per_atom": 8.2, "centre_eV": -3.3, "lower_mark_eV": -6.2, "upper_mark_eV": -1.4}, "Si 3p": {"electrons_per_atom": 3.0, "centre_eV": -3.6, "lower_mark_eV": -8.7, "upper_mark_eV": -0.5}}, "states_at_the_fermi_level_per_eV_per_atom": 0.65, "mean_states_per_eV_per_atom_in_ranges_from_the_fermi_level": {"−1.5 to 0 eV": 0.5, "−0.3 to 0 eV": 0.65, "0 to 0.3 eV": 0.52, "0 to 1.5 eV": 0.41}, "shares_at_the_fermi_level_percent": {"Si 3p": 40, "Ba 5d": 26, "Ir 5d": 24, "the rest": 11}, "states_at_the_fermi_level_per_eV_per_atom_of_its_element": {"Ba 5d": 0.67, "Ir 5d": 0.62, "Si 3p": 0.51}}, "structure": {"cell": {"a": 4.1, "c": 17.939}, "sites": [["Ba", "3a", 0, 0, 0], ["Ir", "3b", 0, 0, 0.5], ["Si", "6c", 0, 0, 0.2022]], "relaxed_in": "r²SCAN", "starting_structure": "a calculated one from the Alexandria database"}, "ground_state": {"method": "r²SCAN", "program": "our DFT code", "energy_above_hull_meV_per_atom": 71, "magnetic_order": "none"}, "notes_on_the_results": {"notes": ["Within 1.5 eV of the Fermi level the density of states, per eV and atom and averaged over about 0.1 eV, is highest (0.68) at −0.05 eV. Within 1.5 eV of the Fermi level it is lowest (0.29) at the lower end of that range.", "The remaining notes are on the crystal's structure and ground state.", "Another structure of this formula, one from OQMD in space group C222_1, lies 45 meV per atom below the crystal."]}, "run_times": {"this_property": ["Our DFT code, r²SCAN single point with density of states, 2 runs (4 atoms, 10×10×10 k-mesh, 19×19×19 k-mesh for the density of states): 9 to 14 s each on 16 vCPUs (Intel Xeon).", "Of these, the runs added for the analysis of the shells (methods run: r²SCAN) used 2.4 vCPU-minutes.", "Of these, the runs added for the analysis of the Fermi level (methods run: r²SCAN) used 3.7 vCPU-minutes.", "A calculation may also rest on runs that weren't added for it."]}}